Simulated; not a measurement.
{"reaction": "PtMe2(cod) → PtMe(cod) + Me", "what": "Loss of Me from (1,5-cyclooctadiene)dimethylplatinum as a radical, in the gas", "ligands": {"Me": "methyl", "cod": "1,5-cyclooctadiene"}, "about": "Each species is calculated as one uncharged molecule in vacuum, in its lowest form found, whatever its form in a real solid, liquid or vapour. Molecules are chosen to fill series, and some have never been made.", "series": ["Loss of Me from MMe2(cod) as a radical, in the gas"], "method": {"program": "The DFT code, in Gaussian basis sets, with all electrons and scalar relativity (X2C).", "structures": "Shapes, conformers and spins were searched with the learned potential OrbMol-v2. The lowest few of each spin were then relaxed in PBE0-D3(BJ), which also gave the harmonic vibrations. That used x2c-TZVPPall on C and H, and the energies' basis on other atoms.", "energies": "Single points on those structures, each with a search for lower electronic states, in x2c-TZVPPall (quadruple zeta from K on) with added diffuse functions, and with no counterpoise correction. Open shells are unrestricted, and so is a singlet where that lowers it. Each species has the spin that is lowest in ωB97M-V, which is the main method. ωB97M(2) is a double hybrid. Its second-order term can fail badly for a partly filled d shell, above all in the first row.", "CCSD(T)": "On restricted Hartree–Fock orbitals, in x2c-TZVPPall, plus MP2's change on going to x2c-QZVPPall with added diffuse functions. Hf to Hg instead have cc-pwCVTZ-PP and cc-pwCVQZ-PP, with core potentials. The valence is correlated, with any shells just under it, and the rest is frozen. It isn't extrapolated to a complete basis.", "thermal_terms": "An ideal gas at 1 bar, of rigid rotors with PBE0-D3(BJ)'s unscaled harmonic vibrations. The entropy of modes under about 100 cm⁻¹ is damped by Grimme's formula. Only one conformer counts, so entropies and free energies of floppy molecules are rough. All the methods share these terms, and the spin–orbit shift.", "charges_and_bond_orders": "Intrinsic charges and spin populations come from the DFT code's own form of intrinsic atomic orbitals, and bond orders are Wiberg–Mayer indices in similar orbitals.", "spin_orbit_coupling": "Its shift is that of self-consistent two-component PBE0, in a triple-zeta basis with spin–orbit core potentials on heavy atoms. A light degenerate radical has its first-order lowering instead, and a free F, Cl or Br atom has its hydride's shift plus that lowering (an atom's from the DFT code's built-in PBE atom)."}, "check_against_measurements": "This reaction counts as unchecked, as the check had too few cases like it. On 30 measured transition metals' bond enthalpies (nearly all to F, Cl or methyl, and none of them to Zr or Hf), ωB97M-V is off by a mean of 18 kJ/mol (4.8%), and passes the marks that were set beforehand.", "check_of_the_search": "Of 139 random reactions that were searched again, with 2.5 times the effort and other random starts, 0 of 263 species and 2 of 32 saddles came out over 4 kJ/mol lower. The largest fall in a barrier was 41 kJ/mol (13%). The reaction enthalpies moved by a mean of 0.1 kJ/mol (0.04%). That leaves out 1 whose repeat hadn't ended.", "products_less_reactants": {"enthalpy_at_298_K_kJ_per_mol": {"ωB97M-V": 298.7, "PBE0-D3(BJ)": 292.3, "r²SCAN-D4": 280.4, "ωB97M(2)": 309.3, "CCSD(T)": 300.9}, "agreement": "The 5 values agree on its sign. They span 29 kJ/mol, or 10% of ωB97M-V's.", "its_parts_kJ_per_mol": {"ωB97M-V electronic energy": 316.6, "spin–orbit shift": -1.1, "PBE0-D3(BJ) zero-point energy": -22.8, "heating to 298 K": 6.0}, "PBE0-D3(BJ)_entropy_at_298_K_J_per_mol_K": 178, "ωB97M-V_Gibbs_energy_at_1_bar_kJ_per_mol": {"298 K": 246, "500 K": 209, "700 K": 174}, "D3(BJ)_dispersion's_part_of_PBE0's_value_kJ_per_mol": 12.7}, "the_broken_bond_in_PBE0-D3(BJ)": {"ligand": "Me", "distances_Å": {"Pt–C": 2.052}, "bond_order": 0.7, "relaxed_force_constant_N_per_m": 246, "ligand's_intrinsic_charge_e": -0.34, "ligand's_Bader_charge_e": -0.25, "electronic_energy_to_part_the_unrelaxed_fragments_kJ_per_mol": 350, "their_relaxation_afterwards_kJ_per_mol": {"the rest": -2, "the ligand": -37}}, "ceilings_on_the_rate": {"method": "A rough ceiling, as no path was searched: the equilibrium constant, times the rate at which the two products would rejoin if every collision of hard spheres 5 Å across did so, and at most kT/h. A barrier to rejoining, a change of spin or the need to line up makes the real rate lower, perhaps by powers of ten. It's the forward rate alone, in the high-pressure limit, so a small molecule at a reactor's pressure can be far slower, and a surface far faster. The rates aren't checked against measurements, and an error of 10 kJ/mol changes one 8-fold at 300 °C. The methods share their entropies, whose error can be tenfold too, and isn't in the spread.", "200 °C": {"log10_of_the_rate_per_s": {"ωB97M-V": -13.7, "PBE0-D3(BJ)": -13.0, "r²SCAN-D4": -11.6, "ωB97M(2)": -14.8, "CCSD(T)": -13.9}, "spread_across_methods_in_powers_of_ten": 3.2, "in_ωB97M-V": {"set_by": "the products' parting", "ΔH_kJ_per_mol": 299, "log10_of_the_prefactor_of_exp(−ΔH/RT)_per_s": 19.4}}, "300 °C": {"log10_of_the_rate_per_s": {"ωB97M-V": -7.9, "PBE0-D3(BJ)": -7.3, "r²SCAN-D4": -6.3, "ωB97M(2)": -8.9, "CCSD(T)": -8.1}, "spread_across_methods_in_powers_of_ten": 2.6, "in_ωB97M-V": {"set_by": "the products' parting", "ΔH_kJ_per_mol": 299, "log10_of_the_prefactor_of_exp(−ΔH/RT)_per_s": 19.3}}, "400 °C": {"log10_of_the_rate_per_s": {"ωB97M-V": -3.9, "PBE0-D3(BJ)": -3.4, "r²SCAN-D4": -2.5, "ωB97M(2)": -4.7, "CCSD(T)": -4.1}, "spread_across_methods_in_powers_of_ten": 2.2, "in_ωB97M-V": {"set_by": "the products' parting", "ΔH_kJ_per_mol": 299, "log10_of_the_prefactor_of_exp(−ΔH/RT)_per_s": 19.3}}}, "species": [{"species": "PtMe2(cod)", "name": "(1,5-cyclooctadiene)dimethylplatinum", "formula": "C10H18Pt", "spin": "singlet", "spins_tried": ["singlet", "triplet"], "starts_relaxed": {"by the learned potential": 46, "by DFT, until clearly higher": 3}, "in_PBE0-D3(BJ)": {"bonds_to_the_centre": [{"ligand": "Me", "count": 2, "distances_Å": {"Pt–C": 2.052}, "bond_order": 0.7, "relaxed_force_constant_N_per_m": 246, "ligand's_intrinsic_charge_e": -0.34}, {"ligand": "cod", "count": 1, "binds": "by 4 of its 4 possible donor atoms", "distances_Å": {"Pt–C": [2.199, 2.2, 2.223, 2.224]}, "sum_of_those_bonds'_orders": 1.37, "ligand's_intrinsic_charge_e": -0.09}], "angles_degrees": {"C–Pt–C": [86], "C–Pt–cod": [137]}, "centre's_charge_e": {"intrinsic": 0.76, "Bader": 0.41}, "dipole_moment_D": 3.68, "highest_filled_level_eV": -6.27, "orbital_gap_eV": 5.4, "zero_point_energy_kJ_per_mol": 672.9, "entropy_at_298_K_J_per_mol_K": 458, "strongest_harmonic_infrared_bands_[cm⁻¹,km/mol]": [[3016, 110], [3027, 66], [3076, 68], [3089, 60], [3112, 85]], "atoms_Å": "Pt 0.000 0.000 0.000; C 1.460 0.282 -1.415; H 2.051 1.163 -1.147; H 2.141 -0.571 -1.490; H 1.032 0.471 -2.402; C -0.978 1.571 -0.885; H -0.290 2.379 -1.144; H -1.772 1.978 -0.252; H -1.433 1.224 -1.818; C -0.377 -0.507 3.037; C 1.112 -0.679 2.710; C 1.383 -1.113 1.297; C 0.659 -2.043 0.577; C -0.496 -2.848 1.123; C -1.861 -2.201 0.861; C -1.856 -0.701 0.952; C -1.177 0.057 1.886; H -0.471 0.168 3.890; H -0.812 -1.454 3.356; H 1.619 0.277 2.858; H 1.573 -1.380 3.416; H 2.366 -0.849 0.919; H 1.114 -2.422 -0.332; H -0.350 -3.019 2.190; H -0.484 -3.836 0.659; H -2.613 -2.618 1.543; H -2.189 -2.463 -0.147; H -2.644 -0.206 0.392; H -1.460 1.100 1.971"}}, {"species": "PtMe(cod)", "name": "(1,5-cyclooctadiene)(methyl)platinum", "formula": "C9H15Pt", "spin": "doublet", "⟨S²⟩_in_ωB97M-V": 0.754, "starts_relaxed": {"by the learned potential": 40, "by DFT, until clearly higher": 1}, "in_PBE0-D3(BJ)": {"bonds_to_the_centre": [{"ligand": "Me", "count": 1, "distances_Å": {"Pt–C": 2.054}, "bond_order": 0.74, "relaxed_force_constant_N_per_m": 237, "ligand's_intrinsic_charge_e": -0.4}, {"ligand": "cod", "count": 1, "binds": "by 4 of its 4 possible donor atoms", "distances_Å": {"Pt–C": [2.182, 2.204, 2.206, 2.267]}, "sum_of_those_bonds'_orders": 1.55, "ligand's_intrinsic_charge_e": -0.11}], "angles_degrees": {"C–Pt–cod": [140]}, "centre's_charge_e": {"intrinsic": 0.51, "Bader": 0.2}, "centre's_intrinsic_spin_population": 0.68, "dipole_moment_D": 3.46, "highest_filled_level_eV": -4.61, "orbital_gap_eV": 2.96, "zero_point_energy_kJ_per_mol": 571.9, "entropy_at_298_K_J_per_mol_K": 441, "strongest_harmonic_infrared_bands_[cm⁻¹,km/mol]": [[3006, 48], [3026, 64], [3076, 86], [3085, 28], [3109, 34]], "atoms_Å": "Pt 0.000 0.000 0.000; C -0.779 -0.005 -1.900; H -1.005 -1.034 -2.203; H -1.724 0.549 -1.924; H -0.115 0.426 -2.656; C 1.236 1.918 1.954; C 2.327 1.886 0.871; C 1.901 1.173 -0.385; C 2.103 -0.174 -0.638; C 2.753 -1.156 0.295; C 2.324 -1.012 1.762; C 0.871 -0.632 1.925; C 0.404 0.668 2.038; H 1.690 2.138 2.928; H 0.557 2.746 1.743; H 2.593 2.914 0.618; H 3.237 1.428 1.260; H 1.629 1.797 -1.229; H 2.029 -0.498 -1.671; H 3.844 -1.083 0.214; H 2.490 -2.157 -0.055; H 2.953 -0.283 2.275; H 2.498 -1.963 2.269; H 0.210 -1.421 2.270; H -0.579 0.805 2.482"}}, {"species": "Me", "name": "methyl radical", "formula": "CH3", "smiles": "[CH3]", "spin": "doublet", "⟨S²⟩_in_ωB97M-V": 0.753}], "run_times": ["search over shapes, conformers and spins, with the learned potential OrbMol-v2, 3 runs (4 to 29 atoms): 14 to 219 s each on 4 vCPUs (AMD EPYC).", "PBE0-D3(BJ) relaxations and vibrations, in the DFT code, 2 runs (25 to 29 atoms): 313 to 443 s each on 16 vCPUs (AMD EPYC).", "single points in four functionals, with PBE0's charges and bond orders, in the DFT code, 2 runs (25 to 29 atoms): 194 to 242 s each on 16 vCPUs (AMD EPYC).", "PBE0-D3(BJ) relaxations and vibrations, in the DFT code (4 atoms): 14 s on 4 vCPUs (Intel Xeon).", "single points in four functionals, with PBE0's charges and bond orders, in the DFT code (4 atoms): 15 s on 4 vCPUs (AMD EPYC).", "PBE0 single points without and with spin–orbit coupling, in the DFT code, 2 runs (25 to 29 atoms): 29 to 125 s each on 8 vCPUs (AMD EPYC).", "CCSD(T) in a triple-zeta basis, and MP2 in a quadruple-zeta one, in the DFT code, 2 runs (25 to 29 atoms): 65 to 146 s each on one H200.", "PBE0 single points without and with spin–orbit coupling, in the DFT code (4 atoms): 3 s on 4 vCPUs (AMD EPYC).", "CCSD(T) in a triple-zeta basis, and MP2 in a quadruple-zeta one, in the DFT code (4 atoms): 4 s on 4 vCPUs (AMD EPYC).", "PBE0-D3(BJ) single points of the two unrelaxed fragments, in the DFT code (25 atoms): 27 s on 8 vCPUs (AMD EPYC)."]}